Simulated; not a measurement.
{"formula": "TbMoB4", "space_group": "Pbam", "property": "band gap", "method": {"name": "HSE06, without phonons or spin–orbit coupling", "program": "our DFT code", "known_error": "In our tests on six semiconductors with 4f electrons in the core, HSE06's gap was narrower than the measured one, mostly an edge of absorption, by 0.35 eV on average and by up to 0.6."}, "notes": ["HSE06's band edges were sought on its k-mesh, at points where the ground state's bands lie at or near their edges, and where its own levels pointed to a narrower gap. So a place that symmetry doesn't fix is usually taken from those bands, and is only rough.", "Real 4f levels can lie within the gap, and absorb light below it.", "Coordinates of k are in the reciprocal axes of the conventional cell.", "The remaining notes are on the crystal's structure and ground state.", "Tb is calculated as trivalent, with its 4f electrons held in the core, so their moment and levels are left out. Its PAW file is pslibrary's, regenerated with an added f projector that was set by agreement with VASP."], "values": {"band_gap_eV": 0.47, "gap_type": "indirect", "valence_top_at": "near k = (0.27, 0, 0)", "conduction_bottom_at": "near k = (0.38, 0, 0.11)", "least_direct_gap_eV": 0.58, "least_direct_gap_at": "near k = (0.29, 0, 0)"}, "structure": {"cell": {"a": 6.028, "b": 11.65, "c": 3.631}, "sites": [["Tb", "4g", 0.1269, 0.1496, 0], ["Mo", "4g", 0.1283, 0.4171, 0], ["B", "4h", 0.0243, 0.693, 0.5], ["B", "4h", 0.1137, 0.5472, 0.5], ["B", "4h", 0.1342, 0.9681, 0.5], ["B", "4h", 0.2146, 0.8142, 0.5]], "relaxed_in": "r²SCAN", "starting_structure": "a calculated one from the Materials Project"}, "ground_state": {"method": "r²SCAN", "program": "our DFT code", "energy_above_hull_meV_per_atom": 0, "band_gap_eV": 0.27, "magnetic_order_without_4f_moments": "none"}, "notes_on_the_results": {"notes": ["At their nearest, the two edges' k-points lie 0.22 Å⁻¹ apart."]}, "run_times": {"this_property": ["Our DFT code, HSE06 single point with band energies, 3 runs (24 atoms, 64 k-points): from 5.4 min (bands at 6 k-points) to 6.5 min (bands at 8 k-points) on 16 vCPUs (AMD EPYC), summing to 17 min."]}}